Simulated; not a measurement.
{"formula": "Y5GaS9", "space_group": "P-1", "property": "spin–orbit splittings at the band edges", "method": {"name": "r²SCAN with spin–orbit coupling", "program": "dft", "known_error": "In our tests on 11 semiconductors with no atom heavier than tellurium, r²SCAN's split-off energies were typically 5% under the measured ones (in Carrier and Wei, arXiv:cond-mat/0403409), while its gaps are usually too narrow, and its spin splittings have had only one test against measurement (Sakano et al., arXiv:1205.3005)."}, "notes": ["The bands, and so the gap, were made self-consistent with spin–orbit coupling, with no atom moved.", "The crystal has an inversion, which with time reversal keeps every level twofold, so no band's spins are split.", "Coordinates of k are in the reciprocal axes of the conventional cell.", "The remaining notes are on the crystal's structure and ground state.", "The gap in r²SCAN+rVV10 is typically 20 to 30% too narrow, by our tests."], "caution": "Some of these results are doubtful; see the notes after them.", "values": {"r²SCAN_gap_without_the_coupling_eV": 2.26, "r²SCAN_gap_with_the_coupling_eV": 2.25, "valence_top_at": "Γ", "conduction_bottom_at": "zone-boundary point k = (0, 0.5, −0.5)", "valence_spin_splitting_meV": 0, "valence_spin_splitting_coefficient_α_eV_Å": 0, "conduction_spin_splitting_meV": 0, "conduction_spin_splitting_coefficient_α_eV_Å": 0}, "structure": {"cell": {"a": 7.938, "b": 10.174, "c": 10.308, "alpha": 106.14, "beta": 100.08, "gamma": 101.85}, "sites": [["Y", "2i", 0.0372, 0.1953, 0.4577], ["Y", "2i", 0.1359, 0.8557, 0.2214], ["Y", "2i", 0.2486, 0.4883, 0.0144], ["Y", "2i", 0.3118, 0.8191, 0.8756], ["Y", "2i", 0.3624, 0.1571, 0.7641], ["Ga", "2i", 0.379, 0.5963, 0.474], ["S", "2i", 0.0509, 0.6675, 0.9567], ["S", "2i", 0.0888, 0.9793, 0.813], ["S", "2i", 0.1406, 0.3228, 0.7382], ["S", "2i", 0.1927, 0.659, 0.606], ["S", "2i", 0.2279, 0.0036, 0.4929], ["S", "2i", 0.3323, 0.3528, 0.3995], ["S", "2i", 0.3484, 0.6772, 0.2839], ["S", "2i", 0.4171, 0.9919, 0.1534], ["S", "2i", 0.4812, 0.334, 0.0371]], "relaxed_in": "r²SCAN+rVV10", "starting_structure": "a guess, made by putting other elements into another crystal's structure, and relaxing or resizing it with learned potentials"}, "ground_state": {"method": "r²SCAN+rVV10", "program": "dft", "energy_above_hull_meV_per_atom": 30, "magnetic_order": "none"}, "notes_on_the_results": {"notes": ["Without the coupling, the valence edge at Γ has three levels within 160 meV. With it, the second pair of levels there lies 128 meV lower than the first, and the third 197 meV lower. The closest fit to one threefold level has a split-off energy of 87 meV. That doesn't count as a value, since without the coupling another level lies only 258 meV beyond them, and may be among those pairs.", "Without the coupling, the conduction edge isn't a threefold level that lies clear of the other bands, so it gets no split-off energy."]}, "run_times": {"this_property": ["r²SCAN single point (30 atoms, 12 k-points): 20 s on 4 vCPUs (AMD EPYC).", "r²SCAN single point (30 atoms, 60 k-points): 20 s on 16 vCPUs (AMD EPYC).", "r²SCAN single point with band energies, 2 runs (30 atoms, 12 k-points): 18 s (bands at 22 k-points) and 25 s (bands at 64 k-points) on 16 vCPUs (AMD EPYC).", "r²SCAN+SOC single point with band energies (30 atoms, 12 k-points, with a search for the band edges over many further k-points): 28 s on 16 vCPUs (AMD EPYC).", "Together these used 26 vCPU-minutes."]}}